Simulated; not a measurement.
{"material": "amorphous Si₅₉P₂₄Sr₁₇ oxide", "family": "silicate glasses and oxynitrides", "design": {"base": "Si", "second": "P", "second_percent": 24, "third": "Sr", "third_percent": 17, "fourth": null, "fourth_percent": 0, "nitrogen": 0}, "nominal_atomic_percent": {"O": 66.1, "P": 8.14, "Si": 20.0, "Sr": 5.76}, "method": "One cell of this glass, which learned potentials quenched from the melt and DFT then relaxed. One cell's values scatter about the glass's. Springs kept the hot anions from pairing. So fast a quench leaves more disorder than a real glass has, and the composition may really crystallise or unmix. VASP then calculated the cells in r²SCAN+rVV10 at one k-point, without spin. A cell counts as relaxed if no force is over 0.15 eV/Å. A learned potential proposes how the ions follow a strain or a field, and directions in which it slides are pinned. That can leave one cell's modulus a fifth too high. The moduli are Voigt's averages, an upper bound. Neighbours are counted within 1.32 times the cation's usual distance to its three nearest anions, and their means are over the cations. The mean bond length averages each kind of bond's median. The formation energy is from the elements' crystals and molecules, whose runs had their own cutoff and k-meshes, with no correction. The electrons' responses are plain r²SCAN's. The spectrum is of independent electrons on a finer mesh, with the empty bands raised by HSE06's shift. Tauc's line is fitted where α is 30,000 to 200,000 per cm, and no gap is given where it ends well below the cells' lowest transitions. The index is at 633 nm, from ε∞ in a finite field, with that spectrum's dispersion.", "check_against_measurements": {"summary": "Against measurements on dense films and bulk glasses of oxides and oxynitrides, this method's mean error, and its root-mean-square error in a change, were: density 1% low and 5% (45 cases); Young's modulus 18% low and 21% (29 cases); index 1% high and 3% (34 cases); dielectric constant κ 3% low and 37% (76 cases); Tauc gap 13% low and 23% (31 cases, and 1 with no value). Over amorphous materials of all sorts, they were 1% high and 2% for 50 bond lengths, and 1% high and 13% for 53 coordination numbers. No formation energy or thermal conductivity was compared.", "properties": {"density": {"bar": "met", "least_change_taken_as_resolved": "12%"}, "Young's modulus": {"bar": "missed, with an error in a change of 21% (23% among films), against a bar of 11% and 64% for predicting no change", "least_change_taken_as_resolved": "26%"}, "refractive index": {"bar": "missed, with an error in a change of 4.1% among films, against a bar of 3.5% and 19% for predicting no change", "least_change_taken_as_resolved": "7%"}, "dielectric constant κ": {"bar": "missed, with an error in a change of 37% (45% among films), against a bar of 15% and 90% for predicting no change", "least_change_taken_as_resolved": "57%"}, "Tauc gap": {"bar": "missed, with an error in a change of 23%, against a bar of 9% and 39% for predicting no change", "least_change_taken_as_resolved": "26%"}, "mean bond length": {"bar": "missed, with an error in a change of 2.7% among films, against a bar of 2% and 22% for predicting no change", "least_change_taken_as_resolved": "4%"}, "mean coordination number": {"bar": "missed, with an error in a change of 13% (15% among films), against a bar of 10% and 69% for predicting no change", "least_change_taken_as_resolved": "17%"}}}, "atoms_in_the_cell": {"O": 66, "P": 8, "Si": 20, "Sr": 6}, "density_g_per_cm3": 2.735, "youngs_modulus_gpa": 46.363, "mean_coordination": 4.441, "mean_bond_length_angstrom": 1.857, "formation_energy_ev_per_atom": -2.888, "bulk_modulus_gpa": 31.772, "shear_modulus_gpa": 18.445, "failures": [], "structure_from_the_learned_potential": {"cubic_cell_side_angstrom": 11.334, "positions_angstrom": {"O": [[10.035, 0.495, 6.712], [9.121, 9.426, 7.736], [4.042, 1.242, 1.836], [2.505, 1.269, 8.501], [3.912, 9.635, 2.53], [5.864, 6.072, 3.694], [5.792, 1.308, 8.294], [0.373, 5.195, 2.458], [2.167, 3.605, 1.79], [8.862, 9.708, 4.177], [2.144, 1.901, 5.968], [11.125, 2.7, 9.333], [0.493, 10.012, 3.285], [6.31, 8.26, 1.138], [8.001, 10.223, 1.107], [7.595, 10.875, 6.162], [6.94, 1.271, 10.728], [1.509, 7.82, 2.511], [0.222, 7.388, 6.992], [4.054, 9.247, 5.146], [2.719, 10.474, 7.089], [1.8, 3.678, 7.842], [7.706, 3.72, 1.082], [9.954, 7.262, 9.302], [11.282, 5.241, 8.503], [7.357, 4.861, 5.518], [8.265, 0.479, 8.556], [1.961, 3.038, 10.706], [4.908, 9.21, 7.67], [11.184, 1.67, 4.709], [10.939, 3.9, 0.269], [4.415, 0.342, 4.168], [0.096, 1.248, 0.264], [8.729, 2.42, 5.445], [6.172, 2.05, 5.689], [6.682, 3.713, 7.632], [4.196, 2.967, 7.142], [4.157, 2.836, 3.85], [1.605, 5.57, 0.194], [1.157, 7.568, 9.383], [10.434, 6.522, 0.483], [2.322, 9.025, 0.012], [8.408, 8.145, 11.068], [1.423, 3.713, 4.158], [8.392, 5.132, 3.103], [1.846, 5.924, 5.698], [8.202, 7.19, 4.608], [7.587, 0.673, 3.83], [10.642, 7.802, 3.762], [9.439, 2.823, 2.651], [2.198, 1.264, 3.475], [2.832, 5.577, 3.14], [10.998, 8.998, 10.995], [10.757, 3.141, 6.834], [5.744, 5.999, 7.042], [3.838, 10.597, 9.48], [1.248, 10.283, 9.3], [4.096, 4.593, 0.123], [4.961, 8.301, 9.994], [7.042, 3.1, 3.403], [8.62, 8.026, 2.145], [6.306, 10.317, 9.387], [6.246, 9.796, 4.032], [8.165, 5.706, 7.777], [2.717, 7.873, 6.942], [1.318, 8.385, 5.009]], "P": [[7.695, 8.76, 1.084], [0.68, 8.545, 3.49], [4.959, 9.552, 9.228], [1.745, 4.595, 2.918], [6.998, 5.157, 7.031], [3.802, 1.499, 3.303], [1.508, 7.294, 6.106], [8.244, 3.702, 2.487]], "Si": [[2.587, 4.24, 0.265], [0.198, 3.695, 8.132], [4.647, 10.047, 3.844], [3.609, 9.211, 6.647], [9.07, 8.191, 3.696], [10.162, 1.912, 5.956], [2.683, 2.432, 7.386], [8.819, 10.893, 7.303], [2.488, 11.007, 8.595], [7.396, 2.071, 4.631], [0.369, 2.62, 10.864], [7.336, 5.869, 4.173], [9.979, 7.751, 10.868], [7.553, 10.559, 4.575], [11.323, 6.835, 8.53], [6.858, 0.591, 9.318], [1.17, 8.944, 10.29], [5.745, 2.463, 7.184], [1.367, 2.128, 4.587], [0.107, 5.327, 0.821]], "Sr": [[9.033, 1.047, 0.909], [5.561, 2.814, 0.667], [7.557, 7.889, 8.505], [3.882, 7.521, 1.287], [1.928, 10.91, 1.495], [4.211, 5.074, 5.097]]}}, "structure_relaxed_by_dft": {"cubic_cell_side_angstrom": 11.323, "positions_angstrom": {"O": [[10.018, 0.477, 6.695], [9.105, 9.39, 7.73], [4.048, 1.249, 1.835], [2.502, 1.273, 8.498], [3.902, 9.627, 2.519], [5.859, 6.077, 3.686], [5.795, 1.318, 8.292], [0.374, 5.192, 2.465], [2.174, 3.623, 1.785], [8.861, 9.704, 4.184], [2.137, 1.898, 5.97], [11.123, 2.683, 9.331], [0.498, 9.998, 3.283], [6.295, 8.266, 1.135], [7.997, 10.216, 1.125], [7.575, 10.854, 6.168], [6.941, 1.265, 10.731], [1.503, 7.811, 2.495], [0.217, 7.368, 6.975], [4.057, 9.23, 5.137], [2.71, 10.467, 7.073], [1.792, 3.689, 7.84], [7.692, 3.745, 1.079], [9.926, 7.253, 9.295], [11.246, 5.23, 8.496], [7.337, 4.849, 5.508], [8.266, 0.467, 8.554], [1.976, 3.05, 10.695], [4.896, 9.199, 7.665], [11.173, 1.656, 4.696], [10.935, 3.89, 0.274], [4.427, 0.339, 4.16], [0.128, 1.241, 0.283], [8.72, 2.417, 5.434], [6.164, 2.056, 5.69], [6.666, 3.733, 7.625], [4.187, 2.977, 7.141], [4.162, 2.827, 3.855], [1.595, 5.58, 0.191], [1.141, 7.559, 9.366], [10.403, 6.51, 0.492], [2.323, 9.013, 11.322], [8.392, 8.151, 11.069], [1.425, 3.699, 4.146], [8.39, 5.119, 3.109], [1.848, 5.908, 5.696], [8.202, 7.179, 4.616], [7.563, 0.667, 3.832], [10.633, 7.793, 3.745], [9.424, 2.819, 2.63], [2.21, 1.255, 3.473], [2.83, 5.575, 3.159], [10.984, 8.983, 10.988], [10.745, 3.122, 6.828], [5.777, 6.036, 7.044], [3.83, 10.586, 9.461], [1.234, 10.273, 9.286], [4.104, 4.627, 0.129], [4.961, 8.296, 9.986], [7.036, 3.098, 3.393], [8.59, 8.018, 2.154], [6.291, 10.313, 9.372], [6.245, 9.769, 4.022], [8.192, 5.695, 7.748], [2.705, 7.866, 6.932], [1.315, 8.355, 4.994]], "P": [[7.679, 8.758, 1.091], [0.682, 8.533, 3.481], [4.951, 9.544, 9.219], [1.747, 4.596, 2.923], [7.009, 5.163, 7.021], [3.809, 1.495, 3.301], [1.505, 7.276, 6.097], [8.234, 3.7, 2.477]], "Si": [[2.594, 4.261, 0.259], [0.187, 3.686, 8.127], [4.648, 10.029, 3.832], [3.602, 9.202, 6.635], [9.063, 8.186, 3.7], [10.15, 1.897, 5.945], [2.674, 2.441, 7.385], [8.81, 10.863, 7.301], [2.475, 10.999, 8.581], [7.383, 2.071, 4.626], [0.386, 2.614, 10.859], [7.332, 5.867, 4.168], [9.958, 7.739, 10.86], [7.541, 10.543, 4.578], [11.293, 6.824, 8.515], [6.858, 0.592, 9.313], [1.163, 8.932, 10.275], [5.737, 2.474, 7.183], [1.368, 2.116, 4.582], [0.101, 5.324, 0.827]], "Sr": [[9.04, 1.044, 0.878], [5.555, 2.824, 0.662], [7.525, 7.858, 8.514], [3.882, 7.517, 1.26], [1.932, 10.894, 1.489], [4.222, 5.072, 5.095]]}}, "run_times": ["melt and quench on the learned potential PET-MAD-S 1.6 (with VASP's single points, to correct its pressure), 6 runs (98 to 100 atoms): 4,084 to 10,795 s each on 4 vCPUs (AMD EPYC, Intel Xeon).", "r²SCAN+rVV10 relaxation in VASP, 6 runs (98 to 100 atoms): 419 to 1,974 s each on 16 vCPUs (AMD EPYC, Intel Xeon).", "r²SCAN response to a field in VASP, 4 runs (98 to 100 atoms): 1,493 to 2,722 s each on 16 vCPUs (AMD EPYC, Intel Xeon).", "r²SCAN response to a field in VASP (again, by damped steps, as the Born charges had missed their sum rule), 4 runs (98 to 100 atoms): 971 to 3,324 s each on 16 vCPUs (AMD EPYC, Intel Xeon).", "r²SCAN+rVV10 force constants in VASP, 4 runs (98 to 100 atoms): 445 to 731 s each on 16 vCPUs (AMD EPYC, Intel Xeon).", "r²SCAN+rVV10 elastic constants in VASP, 6 runs (98 to 100 atoms): 841 to 1,601 s each on 16 vCPUs (AMD EPYC, Intel Xeon).", "HSE06 levels in VASP, 4 runs (98 to 100 atoms): 143 to 231 s each on 16 vCPUs (AMD EPYC, Intel Xeon).", "r²SCAN optical spectrum in VASP, 4 runs (98 to 100 atoms): 611 to 841 s each on 16 vCPUs (AMD EPYC)."]}